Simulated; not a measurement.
{"formula": "NbC", "space_group": "Fm-3m", "property": "the formation energy and the cohesive energy", "method": {"name": "the RPA on formation and cohesion, starting from the crystal as relaxed in r²SCAN", "program": "VASP 6.6.1", "as_run": ["VASP calculated the energy by the RPA, with exact exchange, on r²SCAN's orbitals, for the structure that r²SCAN relaxed, and moved no atom."], "by_quantity": ["formation energy, cohesive energy: RPA"], "in_general": "Exact exchange plus correlation in the random-phase approximation (RPA), on r²SCAN's orbitals, for the relaxed crystal, its elements and most free atoms, without vibrations. It takes metals and magnets. In our tests it missed 41 measured formation enthalpies by 0.05 eV per atom on average, and r²SCAN by 0.07. Twelve light insulators' cohesive energies were 0.1 to 0.4 eV per atom below the measurements in Goldzak et al. (2022). VASP gives the exchange and correlation energies. In a second check, our DFT code repeats them for the crystal and most elements, but no free atom. Our own scripts combine and extrapolate runs with several cutoffs, k-meshes, boxes and frozen cores.", "caveats": ["The error is judged from the changes with the k-mesh and from tests against a second program. The cohesive energy's error also has an allowance for the free atoms, which is largest, and partly a guess, for an open d shell. Both errors leave out the RPA's own error.", "The RPA's orbitals, r²SCAN's and not PBEsol's, were chosen here partly because they matched measured energies and volumes slightly better, in tests that may have included this crystal."]}, "notes": ["VASP calculated the energy by the RPA, with exact exchange, on r²SCAN's orbitals, for the structure that r²SCAN relaxed, and moved no atom.", "The error is judged from the changes with the k-mesh and from tests against a second program. The cohesive energy's error also has an allowance for the free atoms, which is largest, and partly a guess, for an open d shell. Both errors leave out the RPA's own error. Between two forms of one formula the elements cancel, which usually leaves an error of 0.01 to 0.025 eV per atom. The calculations went as far as 216 k-points for NbC."], "structure": {"cell": {"a": 4.482}, "sites": [["Nb", "4a", 0, 0, 0], ["C", "4b", 0.5, 0.5, 0.5]], "relaxed_in": "r²SCAN", "starting_structure": "a measured one from the Crystallography Open Database"}, "values": {"formation_energy_by_the_RPA_in_eV_per_atom": -0.66, "cohesive_energy_by_the_RPA_in_eV_per_atom": 7.69}, "notes_on_the_results": {"notes": ["Formation energy by the RPA: −0.66 ± 0.03 eV per atom, from bcc Nb (space group Im-3m) and graphite (space group P6_3/mmc), whose energies were found beforehand. Solid Nb and C are as r²SCAN+rVV10 relaxed them.", "r²SCAN itself gives a formation energy of −0.636 eV per atom.", "Cohesive energy by the RPA: 7.69 ± 0.14 eV per atom, from free atoms, without zero-point motion. For comparison, it gives 7.0 ± 0.3 for bcc Nb and 7.10 for graphite, in eV per atom.", "r²SCAN itself gives a cohesive energy of 7.66 eV per atom. On the same structure as the RPA, exact exchange alone gives 3.6 eV per atom."], "on_the_method": {"uncertainty_of_the_calculation": {"formation energy": "0.03 eV per atom", "cohesive energy": "0.14 eV per atom"}}}, "run_times": {"this_calculation": ["Choice of k-meshes: 1 s on 4 vCPUs (AMD EPYC).", "VASP, r²SCAN ground state (2 atoms, 18×18×18 k-mesh): 31 s on 16 vCPUs (AMD EPYC).", "VASP, RPA@r²SCAN total energy with its ground state (2 atoms, 32 k-points, 540 eV cutoff, all bands, 360 eV response cutoff): 73 s on 16 vCPUs (Intel Xeon).", "VASP, RPA@r²SCAN total energy at reduced cutoffs with its ground state, 3 runs (2 atoms, 400 eV cutoff, bands to 220 eV, 150 eV response cutoff): from 30 s (32 k-points) to 70 s (6×6×6 k-mesh) on 16 vCPUs (AMD EPYC), summing to 2.5 min.", "Together these used 69 vCPU-minutes."]}}